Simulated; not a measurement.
{"series": "Guests put into the same voids of amorphous Ru₅₀Ti₅₀, in which only the guest changes", "guest": "Re", "host": "amorphous Ru₅₀Ti₅₀", "what": "One extra Re atom, put in turn into each cell's roomiest void and the roomiest that lies 4.5 Å or more from that, and the lowest way that was found out of the place in which it comes to rest. That can be the site of a host atom, which it has pushed away. These are single hops, often uphill or with neighbours moving too, and not a path across the film.", "method": "Plane-wave PAW DFT in our DFT code, in neutral cells at the host's own lattice, with a Gaussian smearing of 0.1 eV and no vibrational terms. r²SCAN relaxed the atoms to about 0.025 eV/Å, and ran climbing-image elastic bands to 0.06, at the one k-point (¼, ¼, ¼) and without the program's default test that a top has only one unstable direction. Its energies are single points with a search for lower electronic states, on a shifted 2×2×2 mesh, with a smooth cutoff centred on 510 eV, and are extrapolated to no smearing. PBEsol and RPBE have the same structures, scaled to the host's volume in that functional, with no relaxation or search of their own, so a very low barrier can come out negative. They start from r²SCAN's state, or for a foreign guest from V to Ni afresh, with a moment on it.", "search": "The learned potential PET-MAD-S 1.6 let the guest fall, up to six times, to any lower state that it found within 2 Å or behind a barrier under 0.3 eV. It then pulled it in up to 16 directions until it rested in a well 2 Å or more away, and relaxed up to six of those paths. r²SCAN ran up to four of the lowest. From r²SCAN's start, another learned potential then made bands to up to 32 points around the guest, and r²SCAN ran up to three of the lowest. Where r²SCAN met a lower start, both searches proposed again from there, for up to six rounds in all. r²SCAN's lowest band from the last start that moves the guest 1.8 Å or more is given, with any that ends in a well preferred. In 2 of the voids a like guest's result pointed to a much lower path or site, so its path, or its whole structure with this guest in its place, was tried too, with more rounds from any lower start. ", "definitions": "The solution energy is the cell's with the guest, less the host's and that of an atom of the guest's element. Where the host relaxed to a lower state once the guest was taken out, that state is the reference (host_settled_by_eV). The barrier is the path's top over its start, and the top over the element is the sum of those two. Any settling of the glass along the path counts in its top and end. An element's reference is its crystal, relaxed in each functional: hexagonal close-packed Re. A rate is (kT/h) exp(−barrier/kT), with that prefactor assumed, for a guest that is already at the start. It ignores the hop back, and so is no rate of diffusion. Neighbours lie within 0.45 Å of the sum of the two covalent radii. Charges and volumes are Bader's, and are null where the program warned of unstable basins at or beside the guest, and for Be, whose charges proved erratic. Moments are Hirshfeld's, and in a host that is otherwise no magnet a small one on the cell alone may be an artefact. atoms_near lists those within 3.6 Å of the guest, by their x, y and z from it in Å. band is at the one k-point, and gives each image's distance of the guest from its start in Å, and its energy in eV. Of the other bands, an unfinished one was usually stopped as too high, so its top is no saddle, and one to no well ends under 0.05 eV below its top. band's_warnings are the program's own codes. estimated_change_at_a_relaxed_volume_eV comes from the pressures and the bulk modulus, and isn't included in any value.", "lab_check": "This missed its check. In 16 scored cases in glasses of metals alone, the main method's mean barrier was on average 48% from the measured activation energy of diffusion (Hahn et al., 1987; Dörner and Mehrer, 1991; Sharma et al., 1994; Faupel et al., 2003; Rigoni et al., 2024), and too low in all, where our mark was 20%. So these single hops' barriers and rates shouldn't be taken for those of long-range diffusion. Changes between guests in one glass were off by a mean of 0.18 eV, or 65% of their measured size, and 8 of the 8 over 0.3 eV had the right sign. Ag's mean barrier in CuZr was 32% over a doubtful measurement that we had set aside beforehand. No solution energy was checked.", "known_errors": "Sites differ, so in nitrides and carbides a case's mean solution energy has a standard error of about 0.24 eV (34% of its typical size), and its mean barrier one of 0.23 eV (18%). In other hosts those are 0.16 eV (26%) and 0.18 eV (16%). A missed path leaves a barrier too high, and a missed site leaves a solution energy too high and usually its barrier too low. A settling of the glass that no run exposed counts as binding, and leaves a solution energy too low. The later rounds of the search lowered the first round's top by over 0.1 eV in 161 of 791 voids. In 5% of hops the motion across the top is chiefly the host's, so the barrier of the guest's own step may differ. In 15 cases, a search twice as hard from another seed moved 90 solution energies by a mean of 0.24 eV (31% of their mean size): 22 down and 14 up by over 0.1 eV, and at worst by 2.0. It moved 88 barriers by a mean of 0.29 eV (22% of their mean size): 22 down and 24 up by over 0.1 eV, and at worst by 2.5. It moved those 15 cases' mean barriers by a mean of 0.16 eV (12% of their mean size). Going from the one k-point to the mesh moved 1309 barriers of voids and vacancies by a mean of 0.05 eV (5% of their mean size), and a 3×3×3 mesh then moved 16 voids' barriers by a mean of 0.02 eV (1% of their mean size). VASP's r²SCAN, on the same structures, differed from 23 barriers by a mean of 0.005 eV (0.5% of their mean size). The test of a top's order left 13 voids' barriers unchanged, 12 of them in metallic glasses. Three more, in trial cells of nitrides, gave no comparison, as the repeat found a lower start. No larger cell was tried.", "the_host": {"cells": "3 periodic cells with no surface, chosen from four or five for a low energy and no strong Bragg peak, though so small a cell can be partly ordered or demixed. Learned potentials quenched them from the melt (NEP89, under 1 GPa, at about 100 K/ps; PET-MAD-S 1.6 at about 100 and 2000 K/ps). The learned PET-MAD-S 1.6 annealed each briefly and kept whichever of 510 or more local disturbances, swaps of unlike atoms among them, lowered it, and r²SCAN relaxed it to about zero stress. Such a glass can still settle further, and a deposited film can be more porous, less pure or crystalline.", "atoms_in_a_cell": {"Ru": 50, "Ti": 50}, "in_r²SCAN_without_spin": {"density_g_cm3": 8.17, "one_cell's_rough_bulk_modulus_GPa": 200, "states_at_the_Fermi_level_per_eV_and_atom": 0.7, "mean_Bader_charges_e": {"Ru": -1.29, "Ti": 1.29}}}, "over_the_voids": {"solution_energy_eV": {"count": 5, "mean": {"PBEsol": 0.65, "RPBE": 0.71}, "r²SCAN's_range": [-0.23, 2.09], "r²SCAN's_standard_error": 0.4, "methods'_agreement_beyond_0.05_eV": {"on_each_member's_sign": {"agree": 5, "disagree": 0}, "on_each_pair's_order": {"agree": 9, "disagree": 0, "too_close_to_tell": 1}}}, "barrier_eV": {"count": 5, "mean": {"r²SCAN": 0.94, "PBEsol": 1.03, "RPBE": 0.93}, "r²SCAN's_range": [0.55], "r²SCAN's_standard_error": 0.12, "methods'_agreement_beyond_0.05_eV": {"on_each_member's_sign": {"agree": 5, "disagree": 0}, "on_each_pair's_order": {"agree": 9, "disagree": 0, "too_close_to_tell": 1}}}, "top_over_the_element_eV": {"count": 5, "mean": {"r²SCAN": 1.74, "PBEsol": 1.69, "RPBE": 1.64}, "r²SCAN's_range": [0.74, 2.65], "r²SCAN's_standard_error": 0.37, "methods'_agreement_beyond_0.05_eV": {"on_each_member's_sign": {"agree": 5, "disagree": 0}, "on_each_pair's_order": {"agree": 10, "disagree": 0}}}}, "voids": [{"cell": 1, "solution_energy_eV": {"PBEsol": 0.86, "RPBE": 0.83}, "barrier_eV": {"PBEsol": 1.32, "RPBE": 1.25}, "top_over_the_element_eV": {"PBEsol": 2.18, "RPBE": 2.08}, "end_over_start_eV": {"PBEsol": 0.87, "RPBE": 0.87}, "log10_of_the_hop's_rate_per_s": {"100 °C": {"r²SCAN": -4.4, "PBEsol": -5.0, "RPBE": -4.0, "spread": 1.0}, "400 °C": {"r²SCAN": 3.5, "PBEsol": 3.2, "RPBE": 3.8, "spread": 0.6}}, "in_r²SCAN": {"start's_distance_from_the_void_Å": 0.5, "at_the_start": {"neighbours": {"Ru": {"count": 6, "shortest_Å": 2.45, "mean_Å": 2.74}, "Ti": {"count": 6, "shortest_Å": 2.39, "mean_Å": 2.75}}, "charge_e": -0.72, "volume_Å³": 18.3, "moment_μB": 0.0, "atoms_near": "Ti 0.09 0.33 2.36; Ru 2.22 -1.03 -0.20; Ti -1.38 2.00 -0.73; Ti 0.65 -0.65 -2.41; Ru -0.07 -2.60 -0.66; Ti -1.95 -1.59 0.95; Ru -2.06 -0.77 -1.57; Ru 0.67 2.62 0.73; Ru 0.98 1.81 -1.90; Ru -1.88 1.60 1.68; Ti 2.83 1.37 0.02; Ti 0.76 -2.41 1.88"}, "host_atoms_displaced_over_1_Å_at_the_start": {}, "rise_in_the_cell's_pressure_on_insertion_GPa": 2.06, "estimated_change_at_a_relaxed_volume_eV": {"solution_energy": -0.1, "barrier": -0.01}, "at_the_top": {"neighbours": {"Ru": {"count": 7, "shortest_Å": 2.45, "mean_Å": 2.96}, "Ti": {"count": 6, "shortest_Å": 2.53, "mean_Å": 2.82}}, "charge_e": -0.68, "volume_Å³": 20.0, "moment_μB": 0.0, "atoms_near": "Ru -1.45 -1.73 -0.96; Ru 1.86 1.03 -1.25; Ti -0.96 1.97 1.25; Ti 1.41 -1.44 -1.64; Ti 1.19 -0.33 2.38; Ru 1.69 2.04 1.33; Ti -0.45 0.20 -2.92; Ti -2.91 -0.19 0.65; Ru -1.16 0.00 2.83; Ru 2.68 -1.57 0.61; Ti -1.23 -2.40 1.67; Ru -2.71 1.09 -1.48; Ru 0.59 -3.27 0.09"}, "moving_most_across_the_top": "Ti, 2.5 Å from the guest", "at_the_end": {"neighbours": {"Ru": {"count": 7, "shortest_Å": 2.48, "mean_Å": 2.82}, "Ti": {"count": 6, "shortest_Å": 2.7, "mean_Å": 2.83}}, "charge_e": -0.62, "volume_Å³": 19.1, "moment_μB": 0.0}, "jump_Å": 2.26, "neighbours_left_behind": 5, "other_atoms_that_moved_over_1_Å": ["Ti 2.4", "Ti 1.4", "Ru 1.2"], "band": [[0.0, 0.0], [0.3, 0.21], [0.5, 0.62], [0.8, 1.01], [1.2, 1.21], [1.5, 1.14], [1.4, 1.04], [1.8, 1.12], [2.0, 1.06], [2.2, 0.94], [2.3, 0.86]], "other_bands'_tops_eV": ["1.29", "1.41", "1.60", "1.41 (unfinished)", "1.41 (unfinished)"], "moved_with_spin": false, "rise_in_the_cell's_pressure_from_start_to_top_GPa": 0.14}}, {"cell": 1, "took_the_site_of_a_host_atom": "Ti", "solution_energy_eV": {"r²SCAN": 2.09, "PBEsol": 2.0, "RPBE": 1.89}, "barrier_eV": {"r²SCAN": 0.55, "PBEsol": 0.6, "RPBE": 0.57}, "top_over_the_element_eV": {"r²SCAN": 2.65, "PBEsol": 2.6, "RPBE": 2.47}, "end_over_start_eV": {"r²SCAN": -0.89, "RPBE": -0.76}, "log10_of_the_hop's_rate_per_s": {"100 °C": {"r²SCAN": 5.4, "PBEsol": 4.8, "RPBE": 5.1, "spread": 0.6}, "400 °C": {"r²SCAN": 9.0, "PBEsol": 8.7, "RPBE": 8.8, "spread": 0.3}}, "in_r²SCAN": {"start's_distance_from_the_void_Å": 1.7, "at_the_start": {"neighbours": {"Ru": {"count": 5, "shortest_Å": 2.37, "mean_Å": 2.75}, "Ti": {"count": 7, "shortest_Å": 2.44, "mean_Å": 2.87}}, "charge_e": -0.9, "volume_Å³": 20.4, "moment_μB": 0.0, "atoms_near": "Ru 0.28 2.31 -0.45; Ti -0.17 -2.38 0.53; Ru -1.59 -1.23 -1.57; Ru 1.93 0.96 1.41; Ti 2.44 0.60 -1.09; Ti -2.63 -0.35 0.87; Ti -1.02 1.86 1.87; Ti -0.26 0.62 -2.79; Ru -0.26 -0.54 2.95; Ti 1.00 -2.19 -2.00; Ru 2.71 -1.72 -0.34; Ti -2.61 1.57 -1.29"}, "host_atoms_displaced_over_1_Å_at_the_start": {"Ru": 1, "Ti": 1}, "rise_in_the_cell's_pressure_on_insertion_GPa": 2.43, "estimated_change_at_a_relaxed_volume_eV": {"solution_energy": -0.14, "barrier": 0.01}, "at_the_top": {"neighbours": {"Ru": {"count": 5, "shortest_Å": 2.43, "mean_Å": 2.85}, "Ti": {"count": 8, "shortest_Å": 2.41, "mean_Å": 2.9}}, "charge_e": -1.08, "volume_Å³": 21.2, "moment_μB": 0.0}, "moving_most_across_the_top": "the guest", "at_the_end": {"neighbours": {"Ru": {"count": 5, "shortest_Å": 2.66, "mean_Å": 2.77}, "Ti": {"count": 8, "shortest_Å": 2.46, "mean_Å": 2.84}}, "charge_e": -1.02, "volume_Å³": 20.0, "moment_μB": 0.0}, "jump_Å": 2.35, "neighbours_left_behind": 5, "other_atoms_that_moved_over_1_Å": ["Ti 2.0", "Ti 1.9", "Ru 1.5"], "band": [[0.0, 0.0], [0.2, 0.07], [0.8, 0.48], [1.2, 0.52], [1.3, 0.47], [1.5, 0.45], [1.6, 0.45], [2.0, 0.42], [2.2, -0.1], [2.3, -0.55], [2.4, -0.91]], "other_bands'_tops_eV": ["0.53", "0.72", "0.64 (unfinished)", "0.87 (unfinished)", "1.04 (unfinished)"], "moved_with_spin": false, "rise_in_the_cell's_pressure_from_start_to_top_GPa": -0.12}}, {"cell": 2, "solution_energy_eV": {"r²SCAN": -0.23, "PBEsol": -0.49, "RPBE": -0.32}, "barrier_eV": {"r²SCAN": 0.97, "PBEsol": 1.18, "RPBE": 1.05}, "top_over_the_element_eV": {"r²SCAN": 0.74, "PBEsol": 0.69, "RPBE": 0.73}, "end_over_start_eV": {"r²SCAN": 0.5, "PBEsol": 0.38, "RPBE": 0.45}, "log10_of_the_hop's_rate_per_s": {"100 °C": {"r²SCAN": -0.2, "PBEsol": -3.1, "RPBE": -1.3, "spread": 2.9}, "400 °C": {"r²SCAN": 5.9, "PBEsol": 4.3, "RPBE": 5.3, "spread": 1.6}}, "in_r²SCAN": {"start's_distance_from_the_void_Å": 1.0, "at_the_start": {"neighbours": {"Ru": {"count": 6, "shortest_Å": 2.53, "mean_Å": 2.69}, "Ti": {"count": 6, "shortest_Å": 2.49, "mean_Å": 2.91}}, "charge_e": -0.86, "volume_Å³": 20.4, "moment_μB": 0.0}, "host_atoms_displaced_over_1_Å_at_the_start": {"Ru": 1}, "rise_in_the_cell's_pressure_on_insertion_GPa": 1.36, "estimated_change_at_a_relaxed_volume_eV": {"solution_energy": -0.05, "barrier": -0.02}, "at_the_top": {"neighbours": {"Ru": {"count": 8, "shortest_Å": 2.48, "mean_Å": 2.91}, "Ti": {"count": 5, "shortest_Å": 2.5, "mean_Å": 2.78}}, "charge_e": -0.71, "volume_Å³": 19.3, "moment_μB": 0.0, "atoms_near": "Ru 0.39 0.77 -2.32; Ti -0.97 -1.95 -1.23; Ru 1.68 1.88 -0.29; Ti 0.67 -1.37 2.06; Ru -2.21 1.32 -0.02; Ru -0.03 1.64 2.08; Ti 2.70 -0.62 -0.24; Ti -2.05 -0.32 1.86; Ru 0.77 -2.99 0.33; Ti -0.43 3.21 0.12; Ru 2.57 0.57 1.94; Ru 1.56 -1.88 -2.21; Ru -2.04 -0.18 -2.70"}, "moving_most_across_the_top": "the guest", "at_the_end": {"neighbours": {"Ru": {"count": 7, "shortest_Å": 2.49, "mean_Å": 2.73}, "Ti": {"count": 5, "shortest_Å": 2.59, "mean_Å": 2.83}}, "charge_e": -0.45, "volume_Å³": 18.4, "moment_μB": 0.0}, "jump_Å": 3.3, "neighbours_left_behind": 7, "other_atoms_that_moved_over_1_Å": ["Ti 2.4", "Ru 2.4", "Ru 2.3", "Ru 2.1", "Ru 1.4", "Ti 1.2"], "band": [[0.0, 0.0], [0.2, 0.32], [1.1], [1.4, 0.69], [1.6, 0.8], [1.8, 0.83], [2.0, 1.08], [2.2, 0.96], [2.2, 0.93], [3.2, 0.54], [3.3, 0.39]], "other_bands'_tops_eV": ["1.66", "2.22", "2.42", "2.44", "2.23 (unfinished)", "2.32 (unfinished)"], "moved_with_spin": false, "rise_in_the_cell's_pressure_from_start_to_top_GPa": 0.25}}, {"cell": 2, "no_barrier": "The cell has largely crystallised around this guest, so this place gives no value."}, {"cell": 3, "solution_energy_eV": {"r²SCAN": 0.2, "PBEsol": 0.1, "RPBE": 0.26}, "barrier_eV": {"r²SCAN": 0.82, "RPBE": 0.72}, "top_over_the_element_eV": {"r²SCAN": 1.01}, "end_over_start_eV": {"r²SCAN": 0.04, "PBEsol": 0.23, "RPBE": 0.04}, "log10_of_the_hop's_rate_per_s": {"100 °C": {"r²SCAN": 1.9, "PBEsol": 1.0, "RPBE": 3.2, "spread": 2.2}, "400 °C": {"r²SCAN": 7.0, "PBEsol": 6.6, "RPBE": 7.8, "spread": 1.2}}, "in_r²SCAN": {"start's_distance_from_the_void_Å": 0.8, "at_the_start": {"neighbours": {"Ru": {"count": 6, "shortest_Å": 2.45, "mean_Å": 3.0}, "Ti": {"count": 7, "shortest_Å": 2.42, "mean_Å": 2.79}}, "charge_e": -1.17, "volume_Å³": 21.4, "moment_μB": 0.0, "atoms_near": "Ti -0.04 2.35 0.58; Ru -0.06 -2.44 -0.09; Ti -1.54 1.08 -1.76; Ti 1.41 -1.27 1.78; Ti 1.42 -0.50 -2.15; Ti -2.70 -0.76 0.09; Ti 2.78 0.99 0.19; Ru 1.31 1.24 2.44; Ru 1.22 2.06 -1.86; Ru -1.61 -0.40 2.57; Ru -2.55 1.69 0.63; Ru 2.95 -1.43 -0.43; Ti -1.51 -1.74 -2.71"}, "host_atoms_displaced_over_1_Å_at_the_start": {"Ru": 2, "Ti": 3}, "rise_in_the_cell's_pressure_on_insertion_GPa": 1.17, "estimated_change_at_a_relaxed_volume_eV": {"solution_energy": -0.03, "barrier": -0.05}, "at_the_top": {"neighbours": {"Ru": {"count": 6, "shortest_Å": 2.68, "mean_Å": 2.92}, "Ti": {"count": 6, "shortest_Å": 2.47, "mean_Å": 2.68}}, "charge_e": -1.1, "volume_Å³": 21.2, "moment_μB": 0.0, "atoms_near": "Ti -2.43 0.40 0.17; Ti 2.34 -0.98 -0.49; Ti -0.81 -2.13 -1.23; Ti -0.99 -1.20 2.07; Ti 0.86 1.44 2.05; Ru 0.92 -0.11 -2.51; Ru 2.09 1.66 -0.28; Ru -0.58 2.92 0.10; Ru -1.74 0.00 -2.46; Ru 0.86 -2.67 1.17; Ru -1.69 1.30 2.29; Ti 0.37 2.29 -2.21"}, "moving_most_across_the_top": "Ti, 2.6 Å from the guest", "at_the_end": {"neighbours": {"Ru": {"count": 6, "shortest_Å": 2.47, "mean_Å": 2.8}, "Ti": {"count": 7, "shortest_Å": 2.67, "mean_Å": 2.89}}, "charge_e": -0.82, "volume_Å³": 20.6, "moment_μB": 0.0}, "jump_Å": 2.58, "neighbours_left_behind": 6, "other_atoms_that_moved_over_1_Å": ["Ti 2.7", "Ti 1.7", "Ru 1.2"], "band": [[0.0, 0.0], [0.6, 0.28], [1.0, 0.07], [0.9, 0.25], [1.2, 0.52], [1.6, 0.73], [1.8, 0.83], [1.9, 0.51], [2.3, 0.22], [2.5, 0.08], [2.6, -0.09]], "other_bands'_tops_eV": ["2.41", "2.49", "2.78 (unfinished)"], "moved_with_spin": false, "rise_in_the_cell's_pressure_from_start_to_top_GPa": 0.68}}, {"cell": 3, "solution_energy_eV": {"r²SCAN": 0.97, "PBEsol": 0.81, "RPBE": 0.9}, "barrier_eV": {"r²SCAN": 1.06, "PBEsol": 1.18, "RPBE": 1.03}, "top_over_the_element_eV": {"r²SCAN": 2.03, "PBEsol": 1.98, "RPBE": 1.93}, "end_over_start_eV": {"r²SCAN": 0.74, "PBEsol": 0.9, "RPBE": 0.71}, "log10_of_the_hop's_rate_per_s": {"100 °C": {"r²SCAN": -1.4, "PBEsol": -3.0, "RPBE": -1.1, "spread": 1.9}, "400 °C": {"r²SCAN": 5.2, "PBEsol": 4.3, "RPBE": 5.4, "spread": 1.1}}, "host_settled_by_eV": {"r²SCAN": 0.29}, "in_r²SCAN": {"start's_distance_from_the_void_Å": 1.1, "at_the_start": {"neighbours": {"Ru": {"count": 7, "shortest_Å": 2.69, "mean_Å": 2.92}, "Ti": {"count": 6, "shortest_Å": 2.43, "mean_Å": 2.62}}, "charge_e": -1.02, "volume_Å³": 19.5, "moment_μB": 0.0, "atoms_near": "Ti 2.22 0.61 -0.78; Ti -2.29 -1.03 -0.07; Ti -1.45 1.48 -1.65; Ti 0.84 -1.53 2.01; Ru -2.18 1.44 0.64; Ti -0.02 -1.22 -2.41; Ru 1.82 -1.97 -0.54; Ti 0.24 1.64 2.22; Ru 0.21 2.87 0.01; Ru -1.38 -0.66 2.46; Ru -0.76 -2.82 0.15; Ru 0.77 1.66 -2.51; Ru 2.81 0.02 1.51"}, "host_atoms_displaced_over_1_Å_at_the_start": {"Ti": 1}, "rise_in_the_cell's_pressure_on_insertion_GPa": 1.49, "estimated_change_at_a_relaxed_volume_eV": {"solution_energy": -0.04, "barrier": -0.03}, "at_the_top": {"neighbours": {"Ru": {"count": 5, "shortest_Å": 2.48, "mean_Å": 2.72}, "Ti": {"count": 6, "shortest_Å": 2.49, "mean_Å": 2.82}}, "charge_e": -0.76, "volume_Å³": 20.1, "moment_μB": 0.0, "atoms_near": "Ru -2.01 -0.97 -1.10; Ti 1.12 -1.61 -1.54; Ti -1.47 -0.94 1.86; Ti -0.62 2.57 0.02; Ti 2.15 1.05 1.15; Ru 1.56 2.02 -1.01; Ru -0.21 0.77 -2.64; Ru 2.13 -1.55 0.88; Ru -1.18 1.46 2.13; Ti -0.83 -3.10 -0.36; Ti -2.51 1.35 -1.79"}, "moving_most_across_the_top": "the guest", "at_the_end": {"neighbours": {"Ru": {"count": 4, "shortest_Å": 2.36, "mean_Å": 2.71}, "Ti": {"count": 8, "shortest_Å": 2.45, "mean_Å": 2.87}}, "charge_e": -1.17, "volume_Å³": 21.5, "moment_μB": 0.0}, "jump_Å": 3.08, "neighbours_left_behind": 9, "other_atoms_that_moved_over_1_Å": ["Ti 1.3"], "band": [[0.0, 0.0], [0.3, 0.06], [0.6, 0.23], [1.2, 0.87], [1.4, 0.94], [1.8], [2.1, 0.87], [2.2, 0.61], [2.4, 0.67], [2.8, 0.8], [3.1, 0.62]], "band's_warnings": ["neb_end_point"], "other_bands'_tops_eV": ["0.95", "0.95", "0.68 (to no well)", "1.14 (to no well)", "1.16 (unfinished)"], "moved_with_spin": false, "rise_in_the_cell's_pressure_from_start_to_top_GPa": 0.4}}], "run_times": ["a search for paths on the learned potential PET-MAD-S 1.6 (101 atoms): 1,960 s on 16 vCPUs (Intel Xeon).", "r²SCAN relaxations and elastic bands in our DFT code, for a guest in a void, 21 runs (101 atoms): 27 to 205 s each on one H100.", "searches for saddles and their ends with a learned potential, and not DFT, 10 runs (101 atoms): 66 to 239 s each on one shared H100.", "searches for lower electronic states, and single points in r²SCAN, PBEsol and RPBE, in our DFT code, 9 runs (100 to 101 atoms): 40 to 131 s each on one H100.", "a search for paths on the learned potential PET-MAD-S 1.6, 3 runs (101 atoms): 1,344 to 3,088 s each on 4 vCPUs (AMD EPYC, AMD EPYC 9755).", "r²SCAN relaxation of an element's crystal in our DFT code (2 atoms): 13 s on 8 vCPUs (AMD EPYC).", "PBEsol relaxation of an element's crystal in our DFT code (2 atoms): 9 s on 8 vCPUs (AMD EPYC).", "RPBE relaxation of an element's crystal in our DFT code (2 atoms): 10 s on 8 vCPUs (AMD EPYC).", "searches for lower electronic states, and single points in r²SCAN, PBEsol and RPBE, in our DFT code, 2 runs (100 atoms): 41 to 43 s each on one H200."]}